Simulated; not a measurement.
{"formula": "RuIBr2", "space_group": "Amm2", "property": "electric field gradients and quadrupole couplings", "method": {"name": "r²SCAN+rVV10", "program": "dft", "known_error": "In our tests on 74 crystals, 83 quadrupole couplings of various elements lay typically 10% from the measured ones, and within 25% four times in five, though small ones can be far off."}, "notes": ["The gradients are for atoms at rest. Vzz is the tensor's principal value of largest size. A coupling is the size of eQVzz/h, for the isotope's tabulated quadrupole moment Q (Stone, IAEA, INDC(NDS)-0833, 2021). A site's number counts its element's sites in the structure's order.", "Spin–orbit coupling is left out, which can move the gradients at and beside I. In our tests it moved some heavy elements' by next to nothing, and Bi's in Bi₂Se₃ by over half."], "caution": "Some of these results are doubtful; see the notes after them.", "values": {"sites": {"Ru": {"Vzz_1e21_V_per_m2": 14.2, "asymmetry": 0.13, "isotope": "101Ru", "quadrupole_coupling_size_MHz": 158, "highest_NQR_line_MHz": 47.1}, "I": {"Vzz_1e21_V_per_m2": -69.1, "asymmetry": 0.09, "isotope": "127I", "quadrupole_coupling_size_MHz": 1149, "highest_NQR_line_MHz": 344}, "Br1": {"Vzz_1e21_V_per_m2": -44.2, "asymmetry": 0.17, "Vzz_axis": "along b", "isotope": "79Br", "quadrupole_coupling_size_MHz": 330, "highest_NQR_line_MHz": 166}, "Br2": {"Vzz_1e21_V_per_m2": -42.2, "asymmetry": 0.12, "Vzz_axis": "along b", "isotope": "79Br", "quadrupole_coupling_size_MHz": 315, "highest_NQR_line_MHz": 158}, "Br3": {"Vzz_1e21_V_per_m2": -40.5, "asymmetry": 0.23, "Vzz_axis": "at 89° to its shortest bond (to Ru)", "isotope": "79Br", "quadrupole_coupling_size_MHz": 302, "highest_NQR_line_MHz": 152}}}, "structure": {"cell": {"a": 5.93, "b": 11.784, "c": 6.662}, "sites": [["Ru", "4c", 0.2294, 0, 0], ["I", "4d", 0, 0.1637, 0.1722], ["Br", "2a", 0, 0, 0.6896], ["Br", "2b", 0.5, 0, 0.2942], ["Br", "4e", 0.5, 0.1449, 0.8461]], "relaxed_in": "r²SCAN+rVV10", "starting_structure": "a calculated one from the Open Quantum Materials Database"}, "ground_state": {"method": "r²SCAN+rVV10", "program": "dft", "energy_above_hull_meV_per_atom": 6, "magnetic_order": "none"}, "notes_on_the_results": {"notes": ["By Löwdin's projections, Br1's p orbital along the axis of Vzz holds 1.98 electrons, and the two across it 1.60 each on average; Br2's p orbital along the axis of Vzz holds 1.98 electrons, and the two across it 1.62 each on average; Br3's p orbital along the axis of Vzz holds 1.98 electrons, and the two across it 1.64 each on average. These counts move charge from anions to cations, so they compare only between sites with like neighbours, and to about 0.03 electron. In our tests such counts followed large changes of a gradient, but not always those of about 10%.", "At Ru and I, a coarser mesh of k-points may change the gradient by up to a quarter, or by 0.04 × 10²¹ V/m² where it is small.", "The remaining notes are on the crystal's structure and ground state.", "In our runs, under 1% of the halogen-rich crystals that began from a measured structure were metals without moments. So the real crystal may distort, split its valences or take moments, and have a gap, though HSE06 seldom opened one in such a metal's own structure.", "Spin–orbit coupling takes the ground state's density of states at the Fermi level from 0.34 to 0.00 per eV per atom."]}, "run_times": {"this_property": ["r²SCAN+rVV10 single point with electric field gradients, 2 runs (8 atoms): 22 s (900 k-points) and 62 s (1,760 k-points) on 16 vCPUs (Intel Xeon).", "r²SCAN+rVV10 single point (8 atoms, 360 k-points): 76 s on 4 vCPUs (Intel Xeon).", "Together these used 27 vCPU-minutes."]}}